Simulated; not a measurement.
{"formula": "Al2S3", "space_group": "R-3c", "property": "effective masses", "method": {"name": "r²SCAN without spin–orbit coupling or phonons, as the bare bands' conductivity masses, averaged over each edge's carriers at 300 K", "program": "The DFT code and BoltzTraP2 26.3.1", "known_error": "In our tests against HSE06 with spin–orbit coupling, r²SCAN's mean masses were 8% off for the electrons of 12 semiconductors and 13% off for the holes of nine, which were mostly too light."}, "notes": ["A carrier's mass is the harmonic mean over directions.", "The distance to the next band is the least at one k-point, among the states within 0.1 eV of the edge.", "Coordinates of k are in the reciprocal axes of the conventional cell.", "The remaining notes are on the crystal's structure and ground state.", "A real form can lie above another if it is made at high pressure or temperature. DFT can also misrank two forms, as r²SCAN puts rutile above anatase, and hcp Co above bcc.", "The gap in r²SCAN is typically 20 to 30% too narrow, by our tests."], "caution": "The crystal's structure or ground state is in some doubt; see the notes after the results.", "values": {"electron_mass_mₑ": 0.49, "electron_masses_by_direction_mₑ": {"in the ab plane": 0.56, "along c": 0.39}, "electron_density_of_states_mass_mₑ": 0.78, "effective_density_of_conduction_states_at_300_K_per_cm3": 1.7e+19, "conduction_bottom_at": "near k = (0, 0, 1.07)", "distance_to_the_next_conduction_band_eV": 0.47, "hole_mass_mₑ": 0.92, "hole_masses_by_direction_mₑ": {"in the ab plane": 0.84, "along c": 1.2}, "hole_density_of_states_mass_mₑ": 2.9, "effective_density_of_valence_states_at_300_K_per_cm3": 1.3e+20, "valence_top_at": "near k = (0.11, 0.11, 0)", "distance_to_the_next_valence_band_eV": 0.0}, "structure": {"cell": {"a": 6.04, "c": 16.372}, "sites": [["Al", "12c", 0, 0, 0.1514], ["S", "18e", 0.3066, 0, 0.25]], "relaxed_in": "r²SCAN", "starting_structure": "a calculated one from the Materials Project"}, "ground_state": {"method": "r²SCAN", "program": "dft", "energy_above_hull_meV_per_atom": 38, "magnetic_order": "none"}, "notes_on_the_results": {"notes": ["The remaining notes are on the crystal's structure and ground state.", "The crystal lies 38 meV per atom above another structure of this formula, one from the Materials Project in space group I4_1/amd."]}, "run_times": {"this_property": ["r²SCAN single point with band energies, 2 runs (10 atoms, 4×4×4 k-mesh): 4 s (bands at 1 k-point) and 6 s (bands at 44 k-points) on 4 vCPUs (AMD EPYC).", "r²SCAN single point with band energies, 5 runs (10 atoms, 4×4×4 k-mesh): from 6 s to 8 s (both of those: bands at 320 k-points) on 16 vCPUs (AMD EPYC), summing to 36 s.", "BoltzTraP2, band interpolation and Boltzmann transport (10 atoms, 6 bands, 741 irreducible k-points): 33 s on 4 vCPUs (AMD EPYC).", "Together these used 12 vCPU-minutes."]}}